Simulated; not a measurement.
{"formula": "Cs3Fe2F9", "space_group": "P6_3/mmc", "property": "dielectric response", "method": {"name": "r²SCAN+U (U = 2.5 eV on Fe) finite displacements for the vibrations and the Born charges, by forces and Berry phases, and HSE06 perturbation theory for the electronic permittivity, at 0 K, in its magnetic order", "program": "dft", "known_error": "In our tests of this method on magnetic insulators in which HSE06 gave a value, most of them with a U, the electronic permittivity was typically 5% from the measured one (12 crystals, whose mean errors reached 10%), and the static one typically 7% (15, many measured at room temperature, whose mean errors reached 21%)."}, "notes": ["Perturbation theory here doesn't take r²SCAN with spin, so the electronic permittivity is HSE06's, on the same structure.", "The indices and the reflectance, at normal incidence, hold well below the gap and above the vibrations, and the polarisability is by Clausius and Mossotti's relation. A single permittivity is a mean over directions, and the single index and the reflectance follow from the mean electronic permittivity. The principal indices are listed lowest first, and the birefringence is their spread.", "Tensors have x along a and y in the plane of a and b, and a Born tensor is that of the atom at its site's listed position, with a row for each direction of the field. An element's sites are numbered in the structure's order.", "The listed frequencies are harmonic, at Γ and transverse, with each degenerate set given once. Stability away from Γ wasn't calculated.", "The remaining notes are on the crystal's structure and ground state.", "In our tests on five chlorides and bromides, the gap in r²SCAN with a U was up to 1.5 eV too narrow. We have tested no fluoride, whose gap may be several eV too narrow.", "r²SCAN+U can choose the wrong magnetic order, or give one to a crystal that really has none."], "caution": "The crystal's structure or ground state is in some doubt; see the notes after the results.", "values": {"static_permittivity": 6.8, "electronic_permittivity": 2.28, "ionic_permittivity": 4.52, "refractive_index": 1.51, "principal_refractive_indices": [1.504, 1.513, 1.513], "birefringence": 0.01, "reflectance_below_the_gap": 0.041, "electronic_polarisability_Å3_per_formula_unit": 18.4, "static_permittivity_tensor": [[6.41, 0, 0], [0, 6.41, 0], [0, 0, 7.56]], "electronic_permittivity_tensor": [[2.29, 0, 0], [0, 2.29, 0], [0, 0, 2.26]], "born_charges_e": [{"site": "Cs1", "mean": 1.34, "tensor": [[1.39, 0, 0], [0, 1.39, 0], [0, 0, 1.23]]}, {"site": "Cs2", "mean": 1.39, "tensor": [[1.42, 0, 0], [0, 1.42, 0], [0, 0, 1.33]]}, {"site": "Fe", "mean": 2.98, "tensor": [[2.88, 0, 0], [0, 2.88, 0], [0, 0, 3.18]]}, {"site": "F1", "mean": -1.13, "tensor": [[-0.83, 0, 0], [0, -1.19, 0], [0, 0, -1.36]]}, {"site": "F2", "mean": -1.12, "tensor": [[-0.85, 0, 0], [0, -1.47, 0.34], [0, 0.39, -1.03]]}], "infrared_active_frequencies_cm-1": [62, 66, 82, 95, 148, 200, 210, 282, 331, 375, 527, 534], "permittivity_that_each_adds": [0.97, 0.41, 0.14, 1.66, 0.1, 0.05, 0.36, 0.18, 0.03, 0.26, 0.31, 0.04], "other_optical_frequencies_cm-1": [36, 38, 46, 54, 58, 60, 61, 71, 82, 90, 91, 91, 93, 93, 108, 117, 141, 161, 161, 165, 167, 182, 191, 199, 202, 205, 257, 280, 282, 283, 283, 293, 331, 436, 444, 445, 511, 516, 521, 552, 569, 574], "highest_polar_longitudinal_frequency_cm-1": 583}, "structure": {"cell": {"a": 6.341, "c": 14.754}, "sites": [["Cs", "2c", "1/3", "2/3", 0.25], ["Cs", "4f", "1/3", "2/3", 0.5688], ["Fe", "4e", 0, 0, 0.1513], ["F", "6h", 0.867, 0.734, 0.25], ["F", "12k", 0.151, 0.302, 0.093]], "relaxed_in": "r²SCAN+U (U = 2.5 eV on Fe)", "starting_structure": "a measured one from the Crystallography Open Database"}, "ground_state": {"method": "r²SCAN+U", "program": "dft", "energy_above_hull_meV_per_atom": 0, "magnetic_order": "antiferromagnetic", "kind_of_order_is_decided_in_this_method": false}, "notes_on_the_results": {"notes": ["Of the 4.52 that the ions add to the mean permittivity, 1.66 comes from the vibration at 95 cm⁻¹ (kinetic energy 47% Cs, 35% F and 18% Fe), 0.97 from that at 62 cm⁻¹ (70% Cs, 19% F and 11% Fe) and 0.41 from that at 66 cm⁻¹ (94% Cs). The polar vibrations' mean frequency, weighted by what each adds and taken over inverse squares, is 89 cm⁻¹.", "The lowest optical vibration's kinetic energy is 56% Cs, 27% F and 17% Fe, and the highest one's 80% F and 19% Fe.", "The structure's symmetry forbids piezoelectricity.", "For comparison, the crystal was relaxed again and calculated wholly in PBEsol, with a U of 3.5 eV on Fe. Its volume there is 0.8% smaller. Its gap on the k-mesh is then 3.18 eV. That gives a mean electronic permittivity of 2.49 and a static one of 8.31, with the lowest vibration at 33 cm⁻¹. That relaxation, and any run in PBEsol with phonons or Berry phases, count in this record's times, but not in its values.", "The remaining notes are on the crystal's structure and ground state.", "The magnetic order is undecided, since the lowest states are too close to rank with confidence."]}, "run_times": {"this_property": ["r²SCAN+U finite-difference Γ-point phonons with their ground state (28 atoms, 32 k-points, spin-polarised): 5.8 min on 16 vCPUs (AMD EPYC).", "r²SCAN+U single point with Berry-phase polarisation, 2 runs (28 atoms, 32 k-points, spin-polarised): 26 to 28 s each on 4 vCPUs (Intel Xeon).", "r²SCAN+U single point with Berry-phase polarisation, 12 runs (28 atoms, 32 k-points, spin-polarised): 15 to 28 s each on 16 vCPUs, summing to 4.6 min.", "HSE06 single point (28 atoms, 9 k-points, spin-polarised): 38 s on 16 vCPUs (Intel Xeon).", "HSE06 DFPT permittivity and Born charges with their ground state (28 atoms, 9 k-points, further k-points of its own for the field's response, spin-polarised): 3.5 min on 32 vCPUs (AMD EPYC).", "PBEsol+U single point (28 atoms, 32 k-points, spin-polarised): 27 s on 4 vCPUs (AMD EPYC).", "PBEsol+U single point (28 atoms, 108 k-points, spin-polarised): 17 s on 16 vCPUs (AMD EPYC).", "PBEsol+U relaxation (28 atoms, 32 k-points, spin-polarised, 7 steps): 24 s on 16 vCPUs (AMD EPYC).", "PBEsol+U single point with band energies, 2 runs (28 atoms, 108 k-points, spin-polarised): 22 s (bands at 12 k-points) and 42 s (bands at 41 k-points) on 16 vCPUs (AMD EPYC).", "PBEsol+U DFPT Γ-point phonons, permittivity and Born charges with their ground state (28 atoms, 32 k-points, further k-points of its own for the field's response, spin-polarised): 2.5 min on 16 vCPUs (AMD EPYC).", "Together these used 6.0 vCPU-hours."]}}